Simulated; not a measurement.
{"formula": "Na2Zn3(SeO3)4", "space_group": "C2/c", "property": "electric field gradients and quadrupole couplings", "method": {"name": "r²SCAN", "program": "dft", "known_error": "In our tests on 74 crystals, 83 quadrupole couplings of various elements lay typically 10% from the measured ones, and within 25% four times in five, though small ones can be far off."}, "notes": ["The gradients are for atoms at rest. Vzz is the tensor's principal value of largest size. A coupling is the size of eQVzz/h, for the isotope's tabulated quadrupole moment Q (Stone, IAEA, INDC(NDS)-0833, 2021). A site's number counts its element's sites in the structure's order.", "The remaining notes are on the crystal's structure and ground state.", "The gap in r²SCAN is typically 20 to 30% too narrow, by our tests."], "caution": "Some of these results are doubtful; see the notes after them.", "structure": {"cell": {"a": 12.209, "b": 6.704, "c": 14.573, "beta": 90.2}, "sites": [["Na", "8f", 0.1266, 0.1345, 0.465], ["Zn", "4e", 0, 0.2315, 0.25], ["Zn", "8f", 0.0075, 0.3122, 0.868], ["Se", "8f", 0.1403, 0.33, 0.0682], ["Se", "8f", 0.1813, 0.1014, 0.7313], ["O", "8f", 0.0301, 0.4009, 0.14], ["O", "8f", 0.0679, 0.2107, 0.9845], ["O", "8f", 0.0982, 0.0879, 0.6368], ["O", "8f", 0.1274, 0.3088, 0.7808], ["O", "8f", 0.1283, 0.0892, 0.2964], ["O", "8f", 0.1752, 0.4515, 0.524]], "relaxed_in": "r²SCAN", "starting_structure": "a measured one from the Crystallography Open Database"}, "values": {"sites": {"Na": {"Vzz_1e21_V_per_m2": -0.48, "asymmetry": 0.91, "Vzz_axis": "at 12° to its shortest bond (to O)", "isotope": "23Na", "quadrupole_coupling_size_MHz": 1.2, "highest_NQR_line_MHz": 0.678}, "Zn1": {"Vzz_1e21_V_per_m2": -3.4, "asymmetry": 0.03, "isotope": "67Zn", "quadrupole_coupling_size_MHz": 10.0, "highest_NQR_line_MHz": 3.01}, "Zn2": {"Vzz_1e21_V_per_m2": -2.42, "asymmetry": 0.56, "isotope": "67Zn", "quadrupole_coupling_size_MHz": 7.13, "highest_NQR_line_MHz": 2.03}, "Se1": {"Vzz_1e21_V_per_m2": -36.4, "asymmetry": 0.22}, "Se2": {"Vzz_1e21_V_per_m2": -37.1, "asymmetry": 0.06}, "O1": {"Vzz_1e21_V_per_m2": 12.0, "asymmetry": 0.82, "isotope": "17O", "quadrupole_coupling_size_MHz": 7.43, "highest_NQR_line_MHz": 2.03}, "O2": {"Vzz_1e21_V_per_m2": 13.9, "asymmetry": 0.12, "isotope": "17O", "quadrupole_coupling_size_MHz": 8.6, "highest_NQR_line_MHz": 2.57}, "O3": {"Vzz_1e21_V_per_m2": 13.4, "asymmetry": 0.38, "isotope": "17O", "quadrupole_coupling_size_MHz": 8.29, "highest_NQR_line_MHz": 2.42}, "O4": {"Vzz_1e21_V_per_m2": 13.6, "asymmetry": 0.22, "isotope": "17O", "quadrupole_coupling_size_MHz": 8.39, "highest_NQR_line_MHz": 2.49}, "O5": {"Vzz_1e21_V_per_m2": 13.3, "asymmetry": 0.44, "isotope": "17O", "quadrupole_coupling_size_MHz": 8.23, "highest_NQR_line_MHz": 2.38}, "O6": {"Vzz_1e21_V_per_m2": 13.6, "asymmetry": 0.17, "isotope": "17O", "quadrupole_coupling_size_MHz": 8.42, "highest_NQR_line_MHz": 2.51}}}, "ground_state": {"method": "r²SCAN", "program": "dft", "energy_above_hull_meV_per_atom": 0, "magnetic_order": "none"}, "notes_on_the_results": {"notes": ["Where the asymmetry is near 1, Vzz's sign and axis say little."]}, "run_times": {"this_property": ["r²SCAN single point with electric field gradients (42 atoms, 72 k-points): 20 s on 16 vCPUs (AMD EPYC)."]}}